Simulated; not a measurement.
{"formula": "NaGdMo2O8", "space_group": "I-4", "property": "band gap", "method": {"name": "HSE06, without phonons or spin–orbit coupling", "program": "dft", "known_error": "In our tests on 35 oxides of early transition metals to which it gave over 4 eV, HSE06's gap was always wider than the measured one, mostly an edge of absorption, by 1.0 eV on average."}, "notes": ["The least direct gap is taken within one spin.", "HSE06's band edges were sought on its k-mesh, at points where the ground state's bands lie at or near their edges, and where its own levels pointed to a narrower gap. So a place that symmetry doesn't fix is usually taken from those bands, and is only rough.", "HSE06 with spin–orbit coupling isn't set up here for magnets.", "Coordinates of k are in the reciprocal axes of the conventional cell.", "The remaining notes are on the crystal's structure and ground state.", "r²SCAN can choose the wrong magnetic order, or give one to a crystal that really has none."], "caution": "The crystal's structure or ground state is in some doubt; see the notes after the results.", "values": {"band_gap_eV": 4.7, "gap_type": "indirect", "valence_top_at": "Γ", "conduction_bottom_at": "near k = (0, 0, 0.56)", "least_direct_gap_eV": 4.73, "least_direct_gap_at": "Γ", "band_gap_with_spin_orbit_eV": null}, "structure": {"cell": {"a": 5.221, "c": 11.332}, "sites": [["Na", "2a", 0, 0, 0], ["Gd", "2c", 0, 0.5, 0.25], ["Mo", "2b", 0, 0, 0.5], ["Mo", "2d", 0, 0.5, 0.75], ["O", "8g", 0.1452, 0.2411, 0.4119], ["O", "8g", 0.1579, 0.7431, 0.832]], "relaxed_in": "r²SCAN", "starting_structure": "a calculated one from the Open Quantum Materials Database"}, "ground_state": {"method": "r²SCAN", "program": "dft", "energy_above_hull_meV_per_atom": 0, "band_gap_eV": 3.63, "magnetic_order": "ferromagnetic", "kind_of_order_is_decided_in_this_method": false}, "notes_on_the_results": {"notes": ["Both edges belong to the majority spin.", "The remaining notes are on the crystal's structure and ground state.", "The magnetic order is undecided, since the lowest states are too close to rank with confidence.", "The gap depends on the order: in r²SCAN and on the same k-points, another state, with opposed spins and no net moment, has a gap that is 0.06 eV wider."]}, "run_times": {"this_property": ["HSE06 single point with band energies (12 atoms, 32 k-points, bands at 5 k-points, spin-polarised): 16 s on 16 vCPUs (AMD EPYC)."]}}